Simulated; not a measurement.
{"formula": "K3La2PrS6", "space_group": "C2/m", "property": "Bader charges", "method": {"name": "r²SCAN+rVV10, with Bader's analysis of the density", "program": "our DFT code", "known_error": "In our tests on ten compounds of lanthanides with 4f in the core, our DFT code's charge on the lanthanide was 0.03 to 0.08 e higher than VASP's, and no other element's differed by more."}, "notes": ["A Bader charge is not an oxidation state: in a salt it's usually smaller, and in an alloy it also counts how the atoms share the space.", "Our own script averages the atoms' charges, and gives any maximum of the density on a bond between two like atoms of a non-metal or metalloid to those atoms.", "The remaining notes are on the crystal's structure and ground state.", "Pr is calculated as trivalent, with its 4f electrons held in the core, so their moment and levels are left out. Its PAW file is pslibrary's, regenerated with an added f projector that was set by agreement with VASP.", "The gap in r²SCAN+rVV10 is usually too narrow, but the 4f levels that are left out, above all Pr's and Tb's, can really lie inside a wide gap, and make the real one narrower still."], "structure": {"cell": {"a": 19.02, "b": 4.25, "c": 8.77, "beta": 105.8}, "sites": [["K", "2a", 0, 0, 0], ["K", "4i", 0.3334, 0, 0.667], ["La", "4i", 0.334, 0, 0.168], ["Pr", "2c", 0, 0, 0.5], ["S", "4i", 0.1574, 0, 0.6022], ["S", "4i", 0.1751, 0, 0.0621], ["S", "4i", 0.4925, 0, 0.2727]], "relaxed_in": "r²SCAN+rVV10", "starting_structure": "a calculated one from the Alexandria database"}, "values": {"mean_charges_e": {"K": 0.81, "La": 1.92, "Pr": 1.97, "S": -1.37}, "mean_basin_volumes_Å3": {"K": 21.3, "La": 21.4, "Pr": 20.2, "S": 35.7}}, "ground_state": {"method": "r²SCAN+rVV10", "program": "our DFT code", "energy_above_hull_meV_per_atom": 0, "magnetic_order_without_4f_moments": "none"}, "run_times": {"this_property": ["Our DFT code, r²SCAN+rVV10 single point with Bader charges (12 atoms, 135 k-points): 15 s on 16 vCPUs (Intel Xeon)."]}}